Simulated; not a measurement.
{"formula": "C26H30N2NiO4P2S4", "space_group": "P-1", "property": "effective masses", "method": {"name": "r²SCAN+rVV10 without spin–orbit coupling or phonons, as the bare bands' conductivity masses, averaged over each edge's carriers at 300 K", "program": "The DFT code and BoltzTraP2 26.3.1"}, "notes": ["A carrier's mass is the harmonic mean over directions.", "The distance to the next band is the least at one k-point, among the states within 0.1 eV of the edge.", "A density-of-states mass is that of one band with both spins which would hold as many carriers.", "The moments are held in their order, which a real crystal may have lost at 300 K. Another order, even of nearly the same energy, can halve or double a heavy mass.", "Values are capped at 50 mₑ. A heavier mass is only rough, and the interpolation's noise can make it far too light.", "Coordinates of k are in the reciprocal axes of the conventional cell.", "The remaining notes are on the crystal's structure and ground state.", "Without a U, the gap in r²SCAN+rVV10 of a compound with moments on an open d shell can be several times too narrow.", "r²SCAN+rVV10 can choose the wrong magnetic order, or give one to a crystal that really has none."], "caution": "Some of these results are doubtful; see the notes after them.", "structure": {"cell": {"a": 6.851, "b": 9.104, "c": 12.165, "alpha": 76.25, "beta": 75.37, "gamma": 82.26}, "sites": [["N", "2i", 0.1109, 0.1753, 0.045], ["H", "2i", -0.0022, 0.0976, 0.3282], ["H", "2i", 0.0595, 0.5133, 0.8454], ["H", "2i", 0.0569, 0.5523, 0.3917], ["H", "2i", 0.079, 0.7001, 0.5324], ["H", "2i", 0.1333, 0.9773, 0.4285], ["H", "2i", 0.1746, 0.7245, 0.9029], ["H", "2i", 0.2238, 0.9852, 0.2768], ["H", "2i", 0.3102, 0.498, 0.1337], ["H", "2i", 0.2905, 0.2626, 0.4524], ["H", "2i", 0.3976, 0.0734, 0.4543], ["H", "2i", 0.4077, 0.0947, -0.0048], ["H", "2i", 0.4596, 0.2837, 0.7549], ["H", "2i", 0.4322, 0.2085, 0.32], ["H", "2i", 0.4094, 0.4651, 0.3163], ["H", "2i", 0.4506, 0.7055, 0.9488], ["Ni", "1a", 0, 0, 0], ["C", "2i", 0.0154, 0.716, 0.9115], ["C", "2i", 0.0496, 0.4008, 0.1216], ["C", "2i", 0.0857, 0.4667, 0.624], ["C", "2i", 0.0888, 0.9904, 0.3468], ["C", "2i", 0.1592, 0.6082, 0.5824], ["C", "2i", 0.1925, 0.3479, 0.6868], ["C", "2i", 0.2555, 0.4065, 0.1096], ["C", "2i", 0.3093, 0.1819, 0.0328], ["C", "2i", 0.3408, 0.635, 0.6046], ["C", "2i", 0.3748, 0.3747, 0.7069], ["C", "2i", 0.3873, 0.2949, 0.0641], ["C", "2i", 0.4187, 0.1917, 0.4136], ["C", "2i", 0.449, 0.5173, 0.6667], ["P", "2i", 0.0824, 0.1705, 0.7507], ["O", "2i", 0.0305, 0.1347, 0.6381], ["O", "2i", 0.3986, 0.7775, 0.5633], ["S", "2i", 0.1759, 0.8076, 0.1303], ["S", "2i", 0.2762, 0.0143, 0.8192]], "relaxed_in": "r²SCAN+rVV10", "starting_structure": "a measured one from the Crystallography Open Database"}, "values": {"electron_mass_mₑ": "over 50", "electron_masses_by_direction_mₑ": {"at 5° from a": 27, "at 5° from [01−1]": "over 50", "at 16° from [1−1−1]": "over 50"}, "electron_density_of_states_mass_mₑ": 8.6, "effective_density_of_conduction_states_at_300_K_per_cm3": 6.4e+20, "conduction_bottom_at": "zone-boundary point k = (0.5, 0.5, 0.5)", "distance_to_the_next_conduction_band_of_its_spin_eV": 0.19, "distance_to_the_conduction_bottom_of_the_other_spin_eV": 0.32, "hole_mass_mₑ": 24, "hole_masses_by_direction_mₑ": {"at 2° from a": 8.6, "at 9° from [01−1]": "over 50", "at 23° from [1−1−1]": "over 50"}, "hole_density_of_states_mass_mₑ": 6.9, "effective_density_of_valence_states_at_300_K_per_cm3": 4.6e+20, "valence_top_at": "Γ", "distance_to_the_next_valence_band_of_its_spin_eV": 0.34, "distance_to_the_valence_top_of_the_other_spin_eV": 0.56}, "ground_state": {"method": "r²SCAN+rVV10", "program": "dft", "energy_above_hull_meV_per_atom": 207, "magnetic_order": "ferromagnetic", "kind_of_order_is_decided_in_this_method": false}, "notes_on_the_results": {"notes": ["Electrons, whose edge lies at the zone-boundary point k = (0.5, 0.5, 0.5): 27.2 mₑ at 5° from a, 140 at 5° from [01−1] and 1400 at 16° from [1−1−1], with a harmonic mean of 67. Their density-of-states mass, that of one band with both spins which would hold as many carriers as all their valleys do, is 8.62 mₑ. At the edge's own wavevector, the next band of its spin lies 0.33 eV higher. Among the states within 0.1 eV of the edge, that vertical distance falls to about 0.19 eV. The other spin's edge lies about 0.32 eV higher.", "Holes, whose edge lies at Γ: 8.56 mₑ at 2° from a, 120 at 9° from [01−1] and 500 at 23° from [1−1−1], with a harmonic mean of 23.6. Their density-of-states mass, that of one band with both spins which would hold as many carriers as all their valleys do, is 6.92 mₑ. At the edge's own wavevector, the next band of its spin lies 0.53 eV lower. Among the states within 0.1 eV of the edge, that vertical distance falls to about 0.34 eV. The other spin's edge lies about 0.56 eV lower.", "HSE06 puts the conduction bottom at Γ, so the electrons' masses may differ from these.", "The remaining notes are on the crystal's structure and ground state.", "Its volume ends 6% smaller than in the measured structure from which it began. The calculation leaves out thermal and zero-point expansion.", "The magnetic order is undecided, since the lowest states are too close to rank with confidence.", "The gap depends on the order: in r²SCAN+rVV10 and on the same k-points, another state, with opposed spins and no net moment, has a gap that is 0.05 eV wider."], "on_the_method": {"known_error": "We have no test on magnets or on crystals of molecules or on bands as narrow as its electrons' and holes', whose masses depend strongly on the functional, and whose real carriers often hop as small polarons."}}, "run_times": {"this_property": ["r²SCAN+rVV10 single point with band energies, 5 runs (69 atoms, 72 k-points, spin-polarised): from 1.9 min (bands at 38 k-points) to 9.3 min (bands at 320 k-points) on 16 vCPUs (Intel Xeon), summing to 22 min.", "BoltzTraP2, band interpolation and Boltzmann transport (69 atoms, 6 bands, 96 irreducible k-points): 3 s on 4 vCPUs (AMD EPYC).", "Together these used 5.8 vCPU-hours."]}}